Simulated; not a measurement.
{"material": "amorphous Hf₆₇Si₁₈Bi₁₅ oxide", "nominal_atomic_percent": {"Bi": 5.13, "Hf": 22.91, "O": 65.81, "Si": 6.15}, "how_its_cells_were_made": "The learned potential PET-MAD-S 1.6 cooled 6 melts of about 101 atoms (starting temperature 4200 to 4500 K) at 93 to 99 K/ps, with its pressure corrected to DFT's, to 45% of their starting temperature, and then to 300 K in a few ps. VASP, in r²SCAN+rVV10 without spin, then relaxed each glass's atoms and volume at 0 K. Springs kept the hot anions from pairing. So fast a quench leaves more disorder than a real glass has, and the composition may really crystallise or unmix.", "cell": "Number 6 of 6. One cell's values scatter about the glass's.", "atoms_in_the_cell": {"Bi": 6, "Hf": 23, "O": 67, "Si": 6}, "structure": {"method": "A learned potential's quench, last relaxed in r²SCAN+rVV10 by our DFT code.", "cubic_cell_side_angstrom": 11.228, "positions_angstrom": {"Bi": [[10.42, 4.46, 6.23], [3.01, 9.91, 10.24], [0.94, 7.47, 8.53], [8.98, 9.17, 6.46], [7.62, 1.69, 10.01], [4.54, 8.11, 1.72]], "Hf": [[7.35, 5.13, 10.31], [4.15, 0.23, 4.43], [0.55, 10.57, 3.92], [4.56, 3.19, 10.74], [7.27, 1.2, 5.59], [10.68, 3.91, 10.93], [10.4, 10.05, 9.73], [1.52, 10.49, 6.98], [10.48, 6.8, 0.83], [2.54, 4.25, 8.06], [10.91, 0.66, 1.2], [1.6, 1.84, 9.95], [2.96, 3.86, 4.82], [5.3, 2.59, 7.62], [2.58, 1.99, 2.04], [4.42, 6.74, 8.65], [1.9, 7.34, 5.04], [6.16, 1.09, 2.1], [5.99, 6.09, 4.84], [8.63, 9.55, 1.18], [5.41, 10.58, 7.61], [5.54, 4.44, 2.33], [0.52, 5.16, 3.16]], "O": [[10.77, 5.8, 10.34], [1.09, 9.57, 9.01], [0.93, 1.07, 7.97], [10.12, 8.71, 8.19], [5.85, 4.67, 0.35], [2.4, 5.62, 4.08], [9.85, 2.08, 2.12], [10.58, 2.23, 9.59], [10.52, 4.77, 1.52], [7.73, 7.82, 7.44], [4.92, 4.41, 4.36], [4.04, 4.98, 9.48], [3.47, 2.54, 8.94], [2.33, 10.98, 5.24], [1.25, 3.84, 9.55], [6.95, 2.83, 6.62], [1.51, 8.77, 3.85], [11.11, 10.33, 5.85], [8.66, 3.65, 10.72], [4.72, 9.83, 5.85], [4.49, 9.42, 3.45], [5.16, 9.36, 10.99], [1.66, 8.43, 6.75], [10.0, 2.44, 6.94], [1.64, 3.51, 3.06], [9.4, 11.13, 0.01], [0.08, 1.31, 4.19], [5.57, 8.82, 8.58], [0.8, 2.45, 0.59], [6.65, 2.89, 2.67], [3.16, 1.64, 0.01], [4.96, 1.03, 6.33], [7.76, 9.17, 10.44], [3.95, 3.51, 1.49], [10.28, 10.34, 2.45], [7.37, 10.74, 6.72], [1.46, 0.27, 2.22], [9.13, 7.71, 2.29], [6.25, 3.41, 9.35], [4.22, 0.62, 2.34], [6.75, 8.11, 1.65], [6.09, 6.95, 10.07], [3.31, 2.03, 4.11], [8.76, 1.6, 4.47], [10.37, 8.65, 11.21], [0.68, 0.09, 10.64], [10.31, 3.79, 4.21], [6.14, 0.54, 4.11], [7.78, 5.71, 5.76], [8.02, 5.42, 8.45], [3.4, 10.63, 8.26], [7.41, 10.88, 1.8], [5.93, 0.89, 8.75], [4.89, 6.39, 2.8], [3.93, 3.71, 6.66], [8.26, 6.19, 0.58], [4.06, 7.36, 5.2], [1.37, 3.98, 6.34], [6.45, 8.06, 4.71], [5.73, 6.17, 7.11], [0.83, 6.74, 1.95], [0.11, 6.27, 4.92], [2.77, 6.18, 7.54], [5.98, 1.78, 0.15], [7.25, 5.73, 3.05], [9.67, 0.16, 8.33], [2.99, 7.85, 9.61]], "Si": [[4.97, 8.65, 4.81], [10.06, 2.19, 3.73], [7.75, 6.85, 2.01], [7.41, 6.27, 7.25], [6.3, 8.6, 10.08], [10.54, 1.52, 8.11]]}}, "density": {"method": "The volume that VASP's r²SCAN+rVV10 gave after the learned potential's quench.", "known_error": "It was 4% from the measured density (root mean square) in 45 oxide glasses and dense films.", "g_per_cm3": 7.74}, "thermal_conductivity": {"method": "Calculated by the harmonic theory of Allen and Feldman, in r²SCAN+rVV10 without spin, by our plane-wave PAW DFT code. That relaxed the cell's atoms again at its volume, to 0.003 eV/Å, and found its force constants by perturbation theory, at 500 eV and Γ. They were interpolated to 4×4×4 wavevectors, with the long-ranged forces of the Born charges. A mode's diffusivity sums its couplings to the others by the heat flux, and we gave that sum's delta function a Gaussian's standard deviation of 1.1 meV, which is four spacings of the lower half of the modes. The modes have Bose–Einstein statistics, and the structure is frozen at every temperature. Anharmonicity, the long free paths of sound waves, any electrons' heat and a film's interfaces are left out.", "known_error": "It usually reads low, and it failed its check on films. For about 55 bulk oxide glasses at room temperature, it gave a median 0.8 of the measured value, and 0.65 to 1.1 for eight in ten. About a quarter of those were measured as diffusivities, which we multiplied by our own heat capacities. For 19 oxide and nitride films the median was 0.8 too, but that range was 0.5 to 1.6, and it predicted the changes between one laboratory's films no better than assuming none. In–Zn and In–Ga–Zn oxides read 0.45 to 0.75, and no oxide of Hf or Zr could be checked. Other temperatures are nearly unchecked, and the cold values can be much lower still, as Si₃N₄'s was at 100 K.", "at_300_k_w_per_m_k": 0.58, "along_x_y_and_z_at_300_k_w_per_m_k": [0.528, 0.602, 0.611], "by_temperature_w_per_m_k": {"100 K": 0.292, "150 K": 0.397, "200 K": 0.478, "250 K": 0.537, "300 K": 0.58, "400 K": 0.635, "500 K": 0.666, "600 K": 0.684}}, "dielectric_response": {"method": "Perturbation theory in r²SCAN+rVV10 by our DFT code, on a shifted 2×2×2 mesh, with the ions' part from the harmonic modes at Γ. One soft mode can dominate that part in a cell.", "known_error": "These weren't themselves checked against measurements. In 356 oxide cells both constants were a median 2% above those of a method in VASP, whose static constant erred by about 25% against measured oxides. That one was 1.6 to 1.8 times too high for five of nine films with much La or Zr, and only 0.4 to 0.6 of the four highest measured constants, those of Nb₂O₅, SrTa₂O₆, LaLuO₃ and a bismuth borate.", "electronic_dielectric_constant": 3.95, "static_dielectric_constant": 15.3, "mean_born_charges_e": {"Bi": 3.91, "Hf": 4.87, "O": -2.32, "Si": 3.38}}, "run_times": ["r²SCAN+rVV10 relaxation, perturbation theory with a field and Allen–Feldman sums in our DFT code (102 atoms): 923 s on 16 vCPUs (AMD EPYC)."]}